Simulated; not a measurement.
{"formula": "Ba3Se", "space_group": "R-3m", "property": "altermagnetism and spin splitting", "method": {"name": "r²SCAN+rVV10", "program": "dft", "known_error": "Its classing of a given order agreed with a second analysis for all 137 antiferromagnets in our tests, so it is as sure as the calculated order and structure."}, "notes": ["The remaining notes are on the crystal's structure and ground state.", "r²SCAN+rVV10 can give a metal moments that are too large, or that the real one lacks, and can choose the wrong order."], "caution": "The crystal's structure or ground state is in some doubt; see the notes after the results.", "structure": {"cell": {"a": 4.572, "c": 35.138}, "sites": [["Ba", "3a", 0, 0, 0], ["Ba", "6c", 0, 0, 0.2215], ["Se", "3b", 0, 0, 0.5]], "relaxed_in": "r²SCAN+rVV10", "starting_structure": "a calculated one from the Alexandria database"}, "values": {"is_altermagnet": false, "largest_spin_moment_within_a_sphere_μB": 0.26}, "ground_state": {"method": "r²SCAN+rVV10", "program": "dft", "energy_above_hull_meV_per_atom": 79, "magnetic_order": "antiferromagnetic"}, "notes_on_the_results": {"notes": ["In the calculated order, spins are opposed in 1/3 of the Ba1–Ba1 pairs at 4.57 Å. An element's sites are numbered as they come in the structure. The real crystal's pattern can be another.", "It isn't an altermagnet, since a translation takes one spin's atoms to the other's, which makes the two spins' bands the same at every k-point. None of the orders that were searched is one.", "The remaining notes are on the crystal's structure and ground state.", "In its magnetic order, a distortion strains the crystal by up to 0.4% and shifts atoms by up to 0.05 Å, which is averaged out in the structure that is given."]}}